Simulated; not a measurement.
{"formula": "Sm2Ti2O5S2", "space_group": "I4/mmm", "property": "point defect", "of": {"defect": "V on Ti's site"}, "method": {"name": "HSE06 supercell at one k-point, with the atoms held where r²SCAN left them after a search in PBEsol, and corrected for its size", "program": "VASP 6.6.1, with our DFT code for the band gap and the permittivities, and pydefect 0.10.1 for the correction", "known_error": "Twelve levels of V to Ni in five semiconductors, none an oxide or halide, lay 0.2 eV too near the valence band on average and up to 0.75."}, "notes": ["Charges from +1 to −1 were calculated, in a supercell of 99 atoms whose images lie 11.4 Å apart. There, at one mean-value k-point, away from Γ, VASP relaxed 15 defect structures with PBEsol, and then, with r²SCAN, the best at each charge that the defect held. A relaxation stops, often at its first step in the second functional, once it is predicted to gain under 4 meV more in the first or 8 meV in the second, and that gain is counted. One that runs out of steps may have up to 50 meV left. The size correction (after Kumagai and Oba) uses a static permittivity of 24 to 59 by axis.", "Where V has a partly filled d or f shell, its levels are less sure, since its structures and spins come from semilocal functionals, and a hybrid too can misplace such a shell.", "Only the nearest neighbours are listed, so longer bonds may be left out.", "The remaining notes are on the crystal's structure and ground state.", "Sm is calculated as trivalent, with its 4f electrons held in the core, so their moment and levels are left out. Its PAW file is pslibrary's, regenerated with an added f projector that was set by agreement with VASP.", "Sm's empty 4f level may really lie below the conduction band, and narrow the gap.", "The gap in r²SCAN is typically 20 to 30% too narrow, by our tests."], "caution": "Some of these results are doubtful; see the notes after them.", "structure": {"cell": {"a": 3.816, "c": 23.136}, "sites": [["Sm", "4e", 0, 0, 0.3344], ["Ti", "4e", 0, 0, 0.0776], ["O", "2a", 0, 0, 0], ["O", "8g", 0, 0.5, 0.0972], ["S", "4e", 0, 0, 0.2038]], "relaxed_in": "r²SCAN", "starting_structure": "a measured one from the Crystallography Open Database"}, "values": {"host_band_gap_eV": 1.98, "stable_charges": [1, 0, -1], "transition_levels": [{"charges": "+1/0", "above_valence_band_eV": 0.05, "below_conduction_band_eV": 1.92}, {"charges": "0/-1", "above_valence_band_eV": 0.93, "below_conduction_band_eV": 1.04}]}, "ground_state": {"method": "r²SCAN", "program": "our DFT code", "energy_above_hull_meV_per_atom": 0, "magnetic_order_without_4f_moments": "none"}, "notes_on_the_results": {"notes": ["VASP then ran HSE06 on three of the defect's structures and on the perfect cell, with the atoms held. Those are the states that were stable in r²SCAN or might become so, with any other spin that lay lowest in PBEsol but that neither of the two could hold, and the hybrid hasn't tested any other charge. The valence-band top is the perfect cell's highest level, moved by r²SCAN's step from its k-point to the true top, and the gap of 2.0 eV is HSE06's by our DFT code. The 4f electrons of Sm are held in the core, so any band edge, level or trapping that they would bring is left out.", "As the Fermi level rises through the gap, the defect's charge goes from +1 to 0, then −1. (+1/0) lies 0.05 eV above the valence-band top and 1.92 eV below the conduction-band bottom. (0/−1) lies 0.93 eV above the valence-band top and 1.04 eV below the conduction-band bottom.", "Counting from the valence-band top, the study from r²SCAN's energies, in the same gap, has (+1/0) at 0.60 eV; (0/−1) at 1.22 eV.", "At a charge of +1, it has 5 O at 1.70 to 1.89 Å, where Ti had 5 O at 1.80 to 1.96 Å. At a charge of 0, with one unpaired electron and 91% of the atoms' spin on one V, it has 5 O at 1.71 to 1.97 Å, where Ti had 5 O at 1.80 to 1.96 Å. At a charge of −1, with two unpaired electrons and 88% of the atoms' spin on one V, it has 5 O at 1.85 to 2.04 Å, where Ti had 5 O at 1.80 to 1.96 Å.", "At a charge of −1, HSE06 leaves a force of 1.2 eV/Å, net of any in the perfect cell, on an atom, so that state might gain up to some tenths of an eV by relaxing.", "The level (+1/0) lies so near the valence-band top that the charge +1 may not be stable."]}, "run_times": {"this_property": ["Our DFT code, r²SCAN single point (11 atoms, 49 k-points): 6 s on 4 vCPUs (AMD EPYC).", "Our DFT code, HSE06 single point with band energies (11 atoms, 147 k-points, bands at 1 k-point): 1.9 min on 16 vCPUs (AMD EPYC).", "Our DFT code, r²SCAN single point with band energies (11 atoms, 144 k-points, bands at 4 k-points): 11 s on 4 vCPUs (AMD EPYC).", "Our DFT code, r²SCAN DFPT Γ-point phonons, permittivity and Born charges with their ground state (11 atoms, 128 k-points, 512-point k-mesh for the field's response in a reduced basis, 1,536-point k-mesh for the sum of the electric susceptibility): 7.8 min on 16 vCPUs (AMD EPYC).", "pydefect, finite-size charge corrections, 16 runs: 2 s each on 4 vCPUs (Intel Xeon), summing to 32 s.", "Its runs, timed or not, include those on the perfect crystal, and the semilocal search for the defect's structures."]}}